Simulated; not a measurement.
{"formula": "CaNiO3", "space_group": "P6_3/mmc", "property": "electronic permittivity and Born charges", "method": {"name": "HSE06 perturbation theory, with the ions held, on the structure from r²SCAN+U (U = 2.4 eV on Ni)", "program": "dft", "known_error": "In our tests of HSE06 on 19 crystals without moments, the electronic permittivity was typically 2% from the measured one, and at worst 35% too low."}, "notes": ["The indices and the reflectance, at normal incidence, hold well below the gap and above the vibrations, and the polarisability is by Clausius and Mossotti's relation. A single permittivity is a mean over directions, and the single index and the reflectance follow from the mean electronic permittivity. The principal indices are listed lowest first, and the birefringence is their spread.", "Tensors have x along a and y in the plane of a and b, and a Born tensor is that of the atom at its site's listed position, with a row for each direction of the field.", "The remaining notes are on the crystal's structure and ground state.", "In a compound of low-spin Fe, Co or Ni without moments, the gap in r²SCAN+U can be too wide as well as too narrow."], "caution": "Some of these results are doubtful; see the notes after them.", "structure": {"cell": {"a": 5.165, "c": 4.72}, "sites": [["Ca", "2c", "1/3", "2/3", 0.25], ["Ni", "2a", 0, 0, 0], ["O", "6h", 0.8406, 0.6812, 0.25]], "relaxed_in": "r²SCAN+U (U = 2.4 eV on Ni)", "starting_structure": "a calculated one from the Alexandria database"}, "values": {"electronic_permittivity": 5.62, "refractive_index": 2.37, "principal_refractive_indices": [2.089, 2.089, 2.852], "birefringence": 0.763, "reflectance_below_the_gap": 0.165, "electronic_polarisability_Å3_per_formula_unit": 7.89, "electronic_permittivity_tensor": [[4.36, 0, 0], [0, 4.36, 0], [0, 0, 8.13]], "born_charges_e": [{"site": "Ca", "mean": 2.88, "tensor": [[2.94, 0, 0], [0, 2.94, 0], [0, 0, 2.75]]}, {"site": "Ni", "mean": 2.7, "tensor": [[1.23, 0, 0], [0, 1.23, 0], [0, 0, 5.64]]}, {"site": "O", "mean": -1.86, "tensor": [[-0.84, 0, 0], [0, -1.94, 0], [0, 0, -2.8]]}]}, "ground_state": {"method": "r²SCAN+U", "program": "dft", "energy_above_hull_meV_per_atom": 82, "magnetic_order": "none"}, "notes_on_the_results": {"notes": ["The structure's stability wasn't tested in HSE06. In r²SCAN+U a vibration at Γ is imaginary, at 113i cm⁻¹.", "The remaining notes are on the crystal's structure and ground state.", "Another structure of this formula, one from our own calculations in space group P6_322, lies 71 meV per atom below the crystal."]}, "run_times": {"this_property": ["HSE06 single point (10 atoms, 4×4×4 k-mesh): 12 s on 16 vCPUs (AMD EPYC).", "HSE06 DFPT permittivity and Born charges with their ground state (10 atoms, 4×4×4 k-mesh, further k-points of its own for the field's response): 34 s on 16 vCPUs (AMD EPYC).", "Together these used 12 vCPU-minutes."]}}